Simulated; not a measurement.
{"material": "IrSi", "structure_type": "MnP type", "space_group": "Pnma (62)", "method": "Plane-wave PAW DFT, on a perfect, fully ordered crystal. r²SCAN, PBEsol and RPBE each relaxed it at 0 K within its space group, and searched its primitive cell for a lower electronic or magnetic state. Each keeps its own lattice. The main method is r²SCAN, whose lattice and moments any further method takes, with no such search. Spin–orbit coupling is left out unless it's named. The linearised Boltzmann equation was solved with harmonic phonons and their couplings from density-functional perturbation theory. It leaves out thermal expansion, anharmonicity, defects, and scattering by other electrons or by spins. A mean resistivity is that of the mean conductivity. A mean free path is the Fermi surface's ρλ over the resistivity, unless it's weighted by the current.", "lab_check": "This method missed its lab check. At room temperature the main method differed from the measured phonon-limited resistivities of 10 compounds by a factor of 1.6 on average (7 too low). Studies of one compound can differ by 70%. It differed from 16 less certain values, most of which include defects' resistance, by a factor of 1.9 on average (15 too low).", "conventional_cell_by_method": {"r²SCAN": {"a_A": 5.5417, "b_A": 3.2534, "c_A": 6.2696}, "PBEsol": {"a_A": 5.5329, "b_A": 3.2251, "c_A": 6.2723}, "RPBE": {"a_A": 5.5934, "b_A": 3.2984, "c_A": 6.3282}}, "primitive_cell_in_r²SCAN": {"vectors_A": [[5.5417, 0.0, 0.0], [0.0, 3.2534, 0.0], [0.0, 0.0, 6.2696]], "fractional_sites": [["Si", 0.1815, 0.25, 0.5632], ["Si", 0.8185, 0.75, 0.4368], ["Si", 0.6815, 0.25, 0.9368], ["Si", 0.3185, 0.75, 0.0632], ["Ir", 0.0014, 0.25, 0.2053], ["Ir", 0.9986, 0.75, 0.7947], ["Ir", 0.5014, 0.25, 0.2947], ["Ir", 0.4986, 0.75, 0.7053]]}, "doubts": ["Some of these results are doubtful; see the notes after them."], "no_result_at_295_K": {"r²SCAN": "Its harmonic phonons have imaginary modes, of up to 4.2i meV, beside which the resistivity has no converged value. With any such modes left out, the bulk's mean came to 55.2 µΩ cm at 295 K, which may be far off.", "PBEsol": "Its harmonic phonons have imaginary modes, of up to 4.4i meV, beside which the resistivity has no converged value. With any such modes left out, the bulk's mean came to 55.2 µΩ cm at 295 K, which may be far off.", "RPBE": "Its harmonic phonons have imaginary modes, of up to 3.6i meV, beside which the resistivity has no converged value. With any such modes left out, the bulk's mean came to 61.7 µΩ cm at 295 K, which may be far off.", "r²SCAN with spin–orbit coupling": "Its harmonic phonons have imaginary modes, of up to 4i meV, beside which the resistivity has no converged value. With any such modes left out, the bulk's mean came to 60.3 µΩ cm at 295 K, which may be far off."}, "no_result_at_373_K": {"r²SCAN": "Its harmonic phonons have imaginary modes, of up to 4.2i meV, beside which the resistivity has no converged value. With any such modes left out, the bulk's mean came to 71.4 µΩ cm at 373 K, which may be far off.", "PBEsol": "Its harmonic phonons have imaginary modes, of up to 4.4i meV, beside which the resistivity has no converged value. With any such modes left out, the bulk's mean came to 70.9 µΩ cm at 373 K, which may be far off.", "RPBE": "Its harmonic phonons have imaginary modes, of up to 3.6i meV, beside which the resistivity has no converged value. With any such modes left out, the bulk's mean came to 79.2 µΩ cm at 373 K, which may be far off.", "r²SCAN with spin–orbit coupling": "Its harmonic phonons have imaginary modes, of up to 4i meV, beside which the resistivity has no converged value. With any such modes left out, the bulk's mean came to 77.5 µΩ cm at 373 K, which may be far off."}, "no_result_at_673_K": {"r²SCAN": "Its harmonic phonons have imaginary modes, of up to 4.1i meV, beside which the resistivity has no converged value. With any such modes left out, the bulk's mean came to 138 µΩ cm at 673 K, which may be far off.", "PBEsol": "Its harmonic phonons have imaginary modes, of up to 4.3i meV, beside which the resistivity has no converged value. With any such modes left out, the bulk's mean came to 138 µΩ cm at 673 K, which may be far off.", "RPBE": "Its harmonic phonons have imaginary modes, of up to 3.5i meV, beside which the resistivity has no converged value. With any such modes left out, the bulk's mean came to 152 µΩ cm at 673 K, which may be far off.", "r²SCAN with spin–orbit coupling": "Its harmonic phonons have imaginary modes, of up to 3.9i meV, beside which the resistivity has no converged value. With any such modes left out, the bulk's mean came to 152 µΩ cm at 673 K, which may be far off."}, "notes_on_the_results": {"doubts": ["In PBEsol, RPBE and r²SCAN with spin–orbit coupling the program warned that its phonons hadn't converged with their meshes.", "Its lattice has imaginary harmonic phonons at 295 K in r²SCAN, PBEsol, RPBE and r²SCAN with spin–orbit coupling, of up to 4.4i meV. Whether the real crystal keeps this structure wasn't calculated."]}, "run_times": ["r²SCAN relaxation of the crystal, with a search for lower electronic states, in the DFT code (8 atoms): 65 s on one H200.", "PBEsol relaxation of the crystal, with a search for lower electronic states, in the DFT code (8 atoms): 117 s on 32 vCPUs (AMD EPYC).", "RPBE relaxation of the crystal, with a search for lower electronic states, in the DFT code (8 atoms): 79 s on 32 vCPUs (AMD EPYC).", "r²SCAN phonons and phonon-limited resistivity, in the DFT code, 2 runs (8 atoms): 1,864 to 2,158 s each on 32 vCPUs (AMD EPYC).", "PBEsol phonons and phonon-limited resistivity, in the DFT code, 2 runs (8 atoms): 820 to 896 s each on 32 vCPUs (AMD EPYC, Intel Xeon).", "RPBE phonons and phonon-limited resistivity, in the DFT code, 2 runs (8 atoms): 678 to 797 s each on 32 vCPUs (AMD EPYC).", "r²SCAN with spin–orbit coupling phonons and phonon-limited resistivity, in the DFT code, 2 runs (8 atoms): 17,462 to 17,623 s each on 32 vCPUs (AMD EPYC).", "phonons and phonon-limited resistivity in the DFT code, with no result as it passed its time limit: 18,004 s on 32 vCPUs (Intel Xeon).", "r²SCAN phonons and phonon-limited resistivity, in the DFT code (8 atoms): 646 s on one H200."]}